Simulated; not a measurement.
{"formula": "Rb2Cu2TiS4", "space_group": "P4_2/mcm", "property": "the gap and the moments in a hybrid functional", "method": {"name": "a hybrid functional, starting from the crystal as relaxed in r²SCAN", "program": "dft", "settings": {"hybrid": "PBE0"}, "run_in": "PBE0", "as_run": ["The DFT code calculated the crystal as relaxed in r²SCAN, with no atom moved, in PBE0, which has 25% exact exchange at every range, with the rest of exchange and correlation from PBE."], "in_general": "Bands and any moments are made self-consistent in the hybrid from the ground state's magnetic order, with atoms held and without spin–orbit coupling. The less a crystal screens, the more exact exchange it needs. In our tests against 125 nonmagnetic solids' measured gaps, HSE06 was mostly nearer where PBE0 gave under 5 eV, which averaged 0.5 too wide. PBE0 was nearer above. Beyond 6.5 eV both fell short. The DFT code gives the levels and the moments, and our own scripts find the band edges among them."}, "notes": ["The DFT code calculated the crystal as relaxed in r²SCAN, with no atom moved, in PBE0, which has 25% exact exchange at every range, with the rest of exchange and correlation from PBE."], "structure": {"cell": {"a": 5.591, "c": 13.294}, "sites": [["Rb", "4i", 0.2611, 0.2611, 0], ["Cu", "4e", 0, 0.5, 0.25], ["Ti", "2b", 0, 0, 0.25], ["S", "8o", 0.2387, 0.2387, 0.3454]], "relaxed_in": "r²SCAN", "starting_structure": "a measured one from the Crystallography Open Database"}, "values": {"band_gap_by_PBE0_in_eV": 3.34}, "notes_on_the_results": {"notes": ["Band gap (PBE0): 3.34 eV, indirect, from M to Γ. The least direct gap is 3.73 eV, at X. r²SCAN's own gap is 1.85 eV, and its least direct gap is 2.11 eV."]}, "run_times": {"this_calculation": ["PBE0 single point with band energies (18 atoms, 32 k-points, bands at 1 k-point): 33 s on 16 vCPUs (AMD EPYC)."]}}